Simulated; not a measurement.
{"series": "Core levels after adsorption of compounds of Hf on bare bixbyite In₂O₃(111)", "what_changes": "the ligands", "about": "These values are gathered from the members' own records, and the series may have further members that aren't given here. A pair of members is compared in the methods that have both. The methods disagree on it if two put it in opposite orders, each by more than any stated margin, and it's otherwise too close to tell if one is within that margin. Signs are counted likewise. A percentage is null where the mean size is within the margin. Agreement between methods doesn't show that they're right.", "quantities": [{"quantity": "Hf 4f7/2 binding energy from the clean face's vacuum level, in eV", "methods_and_checks": ["Plane-wave PAW DFT in VASP 6.6.1, as the difference of total energies with and without a core hole, corrected on a surface for the hole's periodic images. Each functional takes the same structure, which r²SCAN+rVV10 in our DFT code relaxed, mostly from a learned potential's proposal. Each element's binding energies are tied to one measured line, so the functionals' agreement on their size shows little, and it's their changes between members that test them. The runs have a frozen core, and on our test molecules r²SCAN's 2p shifts of Al, Si, P and S were on average 6 to 7% larger than all-electron PySCF's, by up to 0.6 eV, and some metals' were off by as large a share or more. A small shift whose initial- and final-state parts nearly cancel can be off by a larger one. A member with unlike atoms of an element gives the sort that its note names. Unless the quantity names an element, that atom can be of another element from one member to the next, as the one that binds comes first. Outside metals each face has its own zero, its vacuum level, so a change of binding energy between faces includes that of their potentials, and spectra wouldn't show it as it stands. Members can differ in their site and coverage, and their own records have the known errors."], "members": [{"member": "HfCl4", "note": "4f7/2 of Hf in HfCl4, bonded to 4 Cl, and to O of the surface; its own record has a doubt; its sort is unchecked against measurements", "r²SCAN": 21.99, "HSE06": 21.98, "PBEsol": 21.61}, {"member": "Hf(NMe2)4", "note": "4f7/2 of Hf in Hf(NMe2)4, bonded to 4 N, and to O of the surface; its sort is unchecked against measurements", "r²SCAN": 20.95, "HSE06": 20.93, "PBEsol": 20.64}, {"member": "HfCp(NMe2)3", "note": "4f7/2 of Hf in HfCp(NMe2)3, bonded to 3 N and 5 C, and to O of the surface; its sort is unchecked against measurements", "r²SCAN": 21.55, "HSE06": 21.5, "PBEsol": 21.27}, {"member": "Hf(NEtMe)4", "note": "4f7/2 of Hf in Hf(NEtMe)4, bonded to 4 N, and to O of the surface; its sort is unchecked against measurements", "r²SCAN": 20.9, "HSE06": 20.87, "PBEsol": 20.6}], "agreement": {"margin": 0.1, "all methods": {"on_each_member's_sign": {"agree": 4, "disagree": 0}, "on_each_pair's_order": {"agree": 5, "disagree": 0, "too_close_to_tell": 1}}, "HSE06 against r²SCAN": {"on_each_member's_sign": {"agree": 4, "disagree": 0}, "on_each_pair's_order": {"agree": 5, "disagree": 0, "too_close_to_tell": 1}, "mean_difference": -0.0275, "mean_absolute_difference_as_percent_of_the_mean_size": 0.1, "mean_absolute_difference_in_changes_between_members_as_percent_of_their_mean_size": 3.4}, "PBEsol against r²SCAN": {"on_each_member's_sign": {"agree": 4, "disagree": 0}, "on_each_pair's_order": {"agree": 5, "disagree": 0, "too_close_to_tell": 1}, "mean_difference": -0.317, "mean_absolute_difference_as_percent_of_the_mean_size": 1.5, "mean_absolute_difference_in_changes_between_members_as_percent_of_their_mean_size": 8.0}}}, {"quantity": "shift of the named atom's line from the free molecule's, in eV", "methods_and_checks": ["Plane-wave PAW DFT in VASP 6.6.1, as the difference of total energies with and without a core hole, corrected on a surface for the hole's periodic images. Each functional takes the same structure, which r²SCAN+rVV10 in our DFT code relaxed, mostly from a learned potential's proposal. Each element's binding energies are tied to one measured line, so the functionals' agreement on their size shows little, and it's their changes between members that test them. The runs have a frozen core, and on our test molecules r²SCAN's 2p shifts of Al, Si, P and S were on average 6 to 7% larger than all-electron PySCF's, by up to 0.6 eV, and some metals' were off by as large a share or more. A small shift whose initial- and final-state parts nearly cancel can be off by a larger one. A member with unlike atoms of an element gives the sort that its note names. Unless the quantity names an element, that atom can be of another element from one member to the next, as the one that binds comes first. Outside metals each face has its own zero, its vacuum level, so a change of binding energy between faces includes that of their potentials, and spectra wouldn't show it as it stands. Members can differ in their site and coverage, and their own records have the known errors."], "members": [{"member": "HfCl4", "note": "4f7/2 of Hf in HfCl4, bonded to 4 Cl, and to O of the surface; counted from free HfCl4's Hf bonded to 4 Cl; its own record has a doubt; its sort is unchecked against measurements", "r²SCAN": -2.27, "HSE06": -2.28, "PBEsol": -2.27}, {"member": "Hf(NMe2)4", "note": "4f7/2 of Hf in Hf(NMe2)4, bonded to 4 N, and to O of the surface; counted from free Hf(NMe2)4's Hf bonded to 4 N; its sort is unchecked against measurements", "r²SCAN": 0.76, "HSE06": 0.74, "PBEsol": 0.72}, {"member": "HfCp(NMe2)3", "note": "4f7/2 of Hf in HfCp(NMe2)3, bonded to 3 N and 5 C, and to O of the surface; counted from free HfCp(NMe2)3's Hf bonded to 3 N and 5 C; its sort is unchecked against measurements", "r²SCAN": 1.11, "HSE06": 1.11, "PBEsol": 1.1}, {"member": "Hf(NEtMe)4", "note": "4f7/2 of Hf in Hf(NEtMe)4, bonded to 4 N, and to O of the surface; counted from free Hf(NEtMe)4's Hf bonded to 4 N; its sort is unchecked against measurements", "r²SCAN": 0.76, "HSE06": 0.75, "PBEsol": 0.74}], "agreement": {"margin": 0.1, "all methods": {"on_each_member's_sign": {"agree": 4, "disagree": 0}, "on_each_pair's_order": {"agree": 5, "disagree": 0, "too_close_to_tell": 1}}, "HSE06 against r²SCAN": {"on_each_member's_sign": {"agree": 4, "disagree": 0}, "on_each_pair's_order": {"agree": 5, "disagree": 0, "too_close_to_tell": 1}, "mean_difference": -0.01, "mean_absolute_difference_as_percent_of_the_mean_size": 0.8, "mean_absolute_difference_in_changes_between_members_as_percent_of_their_mean_size": 0.6}, "PBEsol against r²SCAN": {"on_each_member's_sign": {"agree": 4, "disagree": 0}, "on_each_pair's_order": {"agree": 5, "disagree": 0, "too_close_to_tell": 1}, "mean_difference": -0.0175, "mean_absolute_difference_as_percent_of_the_mean_size": 1.4, "mean_absolute_difference_in_changes_between_members_as_percent_of_their_mean_size": 1.3}}}, {"quantity": "shift from the substrate's own line, of a surface atom that the species has changed, in eV", "methods_and_checks": ["Plane-wave PAW DFT in VASP 6.6.1, as the difference of total energies with and without a core hole, corrected on a surface for the hole's periodic images. Each functional takes the same structure, which r²SCAN+rVV10 in our DFT code relaxed, mostly from a learned potential's proposal. Each element's binding energies are tied to one measured line, so the functionals' agreement on their size shows little, and it's their changes between members that test them. The runs have a frozen core, and on our test molecules r²SCAN's 2p shifts of Al, Si, P and S were on average 6 to 7% larger than all-electron PySCF's, by up to 0.6 eV, and some metals' were off by as large a share or more. A small shift whose initial- and final-state parts nearly cancel can be off by a larger one. A member with unlike atoms of an element gives the sort that its note names. Unless the quantity names an element, that atom can be of another element from one member to the next, as the one that binds comes first. Outside metals each face has its own zero, its vacuum level, so a change of binding energy between faces includes that of their potentials, and spectra wouldn't show it as it stands. Members can differ in their site and coverage, and their own records have the known errors."], "members": [{"member": "HfCl4", "note": "3d5/2 of surface In bonded to 5 O, and to Cl of the species; its own record has a doubt; its sort is unchecked against measurements", "r²SCAN": 0.21, "HSE06": 0.21, "PBEsol": 0.2}, {"member": "Hf(NMe2)4", "note": "3d5/2 of surface In bonded to 5 O, and to N of the species; its sort is unchecked against measurements", "r²SCAN": 0.07, "HSE06": 0.08, "PBEsol": 0.03}, {"member": "HfCp(NMe2)3", "note": "3d5/2 of surface In bonded to 5 O, and to N of the species; its sort is unchecked against measurements", "r²SCAN": 0.11, "HSE06": 0.1, "PBEsol": 0.08}, {"member": "Hf(NEtMe)4", "note": "3d5/2 of surface In bonded to 5 O, and to N of the species; its sort is unchecked against measurements", "r²SCAN": 0.09, "HSE06": 0.1, "PBEsol": 0.06}], "agreement": {"margin": 0.1, "all methods": {"on_each_member's_sign": {"agree": 1, "disagree": 0, "too_close_to_tell": 3}, "on_each_pair's_order": {"agree": 2, "disagree": 0, "too_close_to_tell": 4}}, "HSE06 against r²SCAN": {"on_each_member's_sign": {"agree": 1, "disagree": 0, "too_close_to_tell": 3}, "on_each_pair's_order": {"agree": 2, "disagree": 0, "too_close_to_tell": 4}, "mean_difference": 0.0025, "mean_absolute_difference_as_percent_of_the_mean_size": 6.2, "mean_absolute_difference_in_changes_between_members_as_percent_of_their_mean_size": null}, "PBEsol against r²SCAN": {"on_each_member's_sign": {"agree": 1, "disagree": 0, "too_close_to_tell": 3}, "on_each_pair's_order": {"agree": 2, "disagree": 0, "too_close_to_tell": 4}, "mean_difference": -0.0275, "mean_absolute_difference_as_percent_of_the_mean_size": 22.9, "mean_absolute_difference_in_changes_between_members_as_percent_of_their_mean_size": null}}}, {"quantity": "N 1s binding energy from the clean face's vacuum level, in eV", "methods_and_checks": ["Plane-wave PAW DFT in VASP 6.6.1, as the difference of total energies with and without a core hole, corrected on a surface for the hole's periodic images. Each functional takes the same structure, which r²SCAN+rVV10 in our DFT code relaxed, mostly from a learned potential's proposal. Each element's binding energies are tied to one measured line, so the functionals' agreement on their size shows little, and it's their changes between members that test them. The runs have a frozen core, and on our test molecules r²SCAN's 2p shifts of Al, Si, P and S were on average 6 to 7% larger than all-electron PySCF's, by up to 0.6 eV, and some metals' were off by as large a share or more. A small shift whose initial- and final-state parts nearly cancel can be off by a larger one. A member with unlike atoms of an element gives the sort that its note names. Unless the quantity names an element, that atom can be of another element from one member to the next, as the one that binds comes first. Outside metals each face has its own zero, its vacuum level, so a change of binding energy between faces includes that of their potentials, and spectra wouldn't show it as it stands. Members can differ in their site and coverage, and their own records have the known errors."], "members": [{"member": "Hf(NMe2)4", "note": "1s of N in Hf(NMe2)4, bonded to 2 C and Hf, and to In of the surface; its sort is unchecked against measurements", "r²SCAN": 403.71, "HSE06": 403.78, "PBEsol": 403.85}, {"member": "HfCp(NMe2)3", "note": "1s of N in HfCp(NMe2)3, bonded to 2 C and Hf, and to In of the surface; its sort is unchecked against measurements", "r²SCAN": 403.73, "HSE06": 403.78, "PBEsol": 403.9}, {"member": "Hf(NEtMe)4", "note": "1s of N in Hf(NEtMe)4, bonded to 2 C and Hf, and to In of the surface; its sort is unchecked against measurements", "r²SCAN": 403.48, "HSE06": 403.55, "PBEsol": 403.65}], "agreement": {"margin": 0.1, "all methods": {"on_each_member's_sign": {"agree": 3, "disagree": 0}, "on_each_pair's_order": {"agree": 2, "disagree": 0, "too_close_to_tell": 1}}, "HSE06 against r²SCAN": {"on_each_member's_sign": {"agree": 3, "disagree": 0}, "on_each_pair's_order": {"agree": 2, "disagree": 0, "too_close_to_tell": 1}, "mean_difference": 0.0633, "mean_absolute_difference_as_percent_of_the_mean_size": 0.0, "mean_absolute_difference_in_changes_between_members_as_percent_of_their_mean_size": 8.0}, "PBEsol against r²SCAN": {"on_each_member's_sign": {"agree": 3, "disagree": 0}, "on_each_pair's_order": {"agree": 2, "disagree": 0, "too_close_to_tell": 1}, "mean_difference": 0.16, "mean_absolute_difference_as_percent_of_the_mean_size": 0.0, "mean_absolute_difference_in_changes_between_members_as_percent_of_their_mean_size": 12.0}}}, {"quantity": "C 1s binding energy from the clean face's vacuum level, in eV", "methods_and_checks": ["Plane-wave PAW DFT in VASP 6.6.1, as the difference of total energies with and without a core hole, corrected on a surface for the hole's periodic images. Each functional takes the same structure, which r²SCAN+rVV10 in our DFT code relaxed, mostly from a learned potential's proposal. Each element's binding energies are tied to one measured line, so the functionals' agreement on their size shows little, and it's their changes between members that test them. The runs have a frozen core, and on our test molecules r²SCAN's 2p shifts of Al, Si, P and S were on average 6 to 7% larger than all-electron PySCF's, by up to 0.6 eV, and some metals' were off by as large a share or more. A small shift whose initial- and final-state parts nearly cancel can be off by a larger one. A member with unlike atoms of an element gives the sort that its note names. Unless the quantity names an element, that atom can be of another element from one member to the next, as the one that binds comes first. Outside metals each face has its own zero, its vacuum level, so a change of binding energy between faces includes that of their potentials, and spectra wouldn't show it as it stands. Members can differ in their site and coverage, and their own records have the known errors."], "members": [{"member": "Hf(NMe2)4", "note": "1s of C in Hf(NMe2)4, bonded to 3 H and N; its sort is unchecked against measurements", "r²SCAN": 290.85, "HSE06": 290.84, "PBEsol": 290.8}, {"member": "HfCp(NMe2)3", "note": "1s of C in HfCp(NMe2)3, bonded to 3 H and N; the mean of 1 at 290.45 and 5 at 291.07 in r²SCAN; its sort is unchecked against measurements", "r²SCAN": 290.96, "HSE06": 290.99, "PBEsol": 290.9}, {"member": "Hf(NEtMe)4", "note": "1s of C in Hf(NEtMe)4, bonded to 3 H and N; the mean of 2 at 290.62 and 2 at 290.97 in r²SCAN; its sort is unchecked against measurements", "r²SCAN": 290.8, "HSE06": 290.8, "PBEsol": 290.77}], "agreement": {"margin": 0.1, "all methods": {"on_each_member's_sign": {"agree": 3, "disagree": 0}, "on_each_pair's_order": {"agree": 1, "disagree": 0, "too_close_to_tell": 2}}, "HSE06 against r²SCAN": {"on_each_member's_sign": {"agree": 3, "disagree": 0}, "on_each_pair's_order": {"agree": 2, "disagree": 0, "too_close_to_tell": 1}, "mean_difference": 0.00667, "mean_absolute_difference_as_percent_of_the_mean_size": 0.0, "mean_absolute_difference_in_changes_between_members_as_percent_of_their_mean_size": 25.0}, "PBEsol against r²SCAN": {"on_each_member's_sign": {"agree": 3, "disagree": 0}, "on_each_pair's_order": {"agree": 1, "disagree": 0, "too_close_to_tell": 2}, "mean_difference": -0.0467, "mean_absolute_difference_as_percent_of_the_mean_size": 0.0, "mean_absolute_difference_in_changes_between_members_as_percent_of_their_mean_size": 18.7}}}]}